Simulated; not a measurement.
{"formula": "CdIn4P4S", "space_group": "R3m", "property": "shifts of the vibrations at Γ with pressure", "method": {"name": "harmonic modes at Γ, from force constants by displacements in r²SCAN+rVV10, in cells with 2% less and more volume, with the shape and atoms relaxed", "program": "The DFT code, with our own scripts for the modes and their slopes", "known_error": "In our tests on 14 insulators without moments, half of 62 measured slopes, all under 10 cm⁻¹ per GPa, were met within 0.4, and nine in ten within 1.1."}, "notes": ["A Grüneisen parameter is −d ln ν/d ln V, and a slope is that times the frequency over the bulk modulus, both at zero pressure and 0 K.", "Under 50 cm⁻¹ neither a Grüneisen parameter nor a slope counts as a value, since a small error in the forces can change them much.", "In our tests, two codes' Grüneisen parameters differed by up to 0.15 for lines above 170 cm⁻¹, and mostly by up to 0.4 for those from 90 to 150, and none under 90 was compared. For a line near 90 cm⁻¹ that pressure softens fast, they were −5.9 and −4.4.", "Polar modes are taken at their transverse frequencies."], "caution": "The crystal's structure or ground state is in some doubt; see the notes after the results.", "values": {"highest_mode_slope_cm-1_per_GPa": 5.7, "highest_mode_gruneisen_parameter": 1.17, "least_gruneisen_parameter_of_modes_from_50_cm-1": -1.5, "modes": [{"frequency_cm-1": 36, "symmetry": "E", "allowed_in": "Raman and infrared", "gruneisen_parameter": null, "slope_cm-1_per_GPa": null, "kinetic_energy_and_motion": "In 52%, Cd 30%"}, {"frequency_cm-1": 37, "symmetry": "E", "allowed_in": "Raman and infrared", "gruneisen_parameter": null, "slope_cm-1_per_GPa": null, "kinetic_energy_and_motion": "In 56%, Cd 25%"}, {"frequency_cm-1": 47, "symmetry": "E", "allowed_in": "Raman and infrared", "gruneisen_parameter": null, "slope_cm-1_per_GPa": null, "kinetic_energy_and_motion": "In 70%, P 16%"}, {"frequency_cm-1": 52, "symmetry": "E", "allowed_in": "Raman and infrared", "gruneisen_parameter": -1.5, "slope_cm-1_per_GPa": -1.1, "kinetic_energy_and_motion": "In 82%, P 18%"}, {"frequency_cm-1": 92, "symmetry": "A1", "allowed_in": "Raman and infrared", "gruneisen_parameter": 1.0, "slope_cm-1_per_GPa": 1.4, "kinetic_energy_and_motion": "In 69%, P 15%"}, {"frequency_cm-1": 95, "symmetry": "A1", "allowed_in": "Raman and infrared", "gruneisen_parameter": 1.1, "slope_cm-1_per_GPa": 1.5, "kinetic_energy_and_motion": "In 62%, Cd 22%"}, {"frequency_cm-1": 149, "symmetry": "A1", "allowed_in": "Raman and infrared", "gruneisen_parameter": 0.9, "slope_cm-1_per_GPa": 1.9, "kinetic_energy_and_motion": "In 61%, Cd 33%"}, {"frequency_cm-1": 154, "symmetry": "A1", "allowed_in": "Raman and infrared", "gruneisen_parameter": 0.9, "slope_cm-1_per_GPa": 2.0, "kinetic_energy_and_motion": "In 91%"}, {"frequency_cm-1": 213, "symmetry": "E", "allowed_in": "Raman and infrared", "gruneisen_parameter": 1.97, "slope_cm-1_per_GPa": 6.1, "kinetic_energy_and_motion": "S 83%, Cd 17%"}, {"frequency_cm-1": 287, "symmetry": "A1", "allowed_in": "Raman and infrared", "gruneisen_parameter": 1.4, "slope_cm-1_per_GPa": 5.8, "kinetic_energy_and_motion": "P 52%, S 26%, In 19%"}, {"frequency_cm-1": 305, "symmetry": "E", "allowed_in": "Raman and infrared", "gruneisen_parameter": 1.34, "slope_cm-1_per_GPa": 5.9, "kinetic_energy_and_motion": "P 79%, In 20%"}, {"frequency_cm-1": 309, "symmetry": "E", "allowed_in": "Raman and infrared", "gruneisen_parameter": 1.34, "slope_cm-1_per_GPa": 6.0, "kinetic_energy_and_motion": "P 80%, In 20%"}, {"frequency_cm-1": 312, "symmetry": "E", "allowed_in": "Raman and infrared", "gruneisen_parameter": 1.38, "slope_cm-1_per_GPa": 6.2, "kinetic_energy_and_motion": "P 82%, In 18%"}, {"frequency_cm-1": 315, "symmetry": "E", "allowed_in": "Raman and infrared", "gruneisen_parameter": 1.38, "slope_cm-1_per_GPa": 6.3, "kinetic_energy_and_motion": "P 82%, In 18%"}, {"frequency_cm-1": 327, "symmetry": "A1", "allowed_in": "Raman and infrared", "gruneisen_parameter": 1.27, "slope_cm-1_per_GPa": 6.0, "kinetic_energy_and_motion": "P 84%"}, {"frequency_cm-1": 329, "symmetry": "A1", "allowed_in": "Raman and infrared", "gruneisen_parameter": 1.24, "slope_cm-1_per_GPa": 5.9, "kinetic_energy_and_motion": "P 90%"}, {"frequency_cm-1": 331, "symmetry": "A1", "allowed_in": "Raman and infrared", "gruneisen_parameter": 1.15, "slope_cm-1_per_GPa": 5.5, "kinetic_energy_and_motion": "P 79%"}, {"frequency_cm-1": 335, "symmetry": "A1", "allowed_in": "Raman and infrared", "gruneisen_parameter": 1.17, "slope_cm-1_per_GPa": 5.7, "kinetic_energy_and_motion": "P 47%, S 38%"}], "bulk_modulus_GPa": 69, "percent_change_of_axes_for_1_percent_of_volume": {"a": 0.33, "c": 0.33}}, "structure": {"cell": {"a": 4.156, "c": 50.997}, "sites": [["Cd", "3a", 0, 0, 0], ["In", "3a", 0, 0, 0.1988], ["In", "3a", 0, 0, 0.3988], ["In", "3a", 0, 0, 0.5985], ["In", "3a", 0, 0, 0.7988], ["P", "3a", 0, 0, 0.0491], ["P", "3a", 0, 0, 0.2492], ["P", "3a", 0, 0, 0.4491], ["P", "3a", 0, 0, 0.8491], ["S", "3a", 0, 0, 0.6475]], "relaxed_in": "r²SCAN+rVV10", "starting_structure": "a calculated one, made by putting other elements into a structure from the Materials Project or the Crystallography Open Database and relaxing it with the learned potential PET-OMat"}, "ground_state": {"method": "r²SCAN+rVV10", "program": "dft", "energy_above_hull_meV_per_atom": 8, "magnetic_order": "none"}, "notes_on_the_results": {"notes": ["A separate calculation of its harmonic spectrum, by frozen waves, found no imaginary mode at its own wavevectors.", "The remaining notes are on the crystal's structure and ground state.", "At its size, the gap in r²SCAN+rVV10 is typically 20 to 40% too narrow, by our tests, and can be under half the real one."]}, "run_times": {"this_property": ["r²SCAN+rVV10 relaxation in a fixed cell, 5 runs (10 atoms, 196 k-points): from 7 s (1 step) to 20 s (6 steps) on 16 vCPUs (AMD EPYC), summing to 59 s.", "r²SCAN+rVV10 finite-difference Γ-point phonons with their ground state, 4 runs (10 atoms): from 69 s (121 k-points) to 4.6 min (361 k-points) on 16 vCPUs, summing to 11 min.", "Together these used 3.2 vCPU-hours."]}}